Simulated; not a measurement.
{"formula": "NaTa3O8", "space_group": "Ibam", "property": "point defect", "of": {"defect": "interstitial H"}, "method": {"name": "HSE06 supercell at one k-point, with the atoms held where r²SCAN left them after a search in PBEsol, and corrected for its size", "program": "VASP 6.6.1, with our DFT code for the band gap and the permittivities, and pydefect 0.10.1 for the correction", "known_error": "Hydrogen's levels were 0.09 eV from measured ones on average in eight semiconductors, though in wide gaps it came out deep where a shallow state is also seen."}, "notes": ["Charges from +1 to −1 were calculated, in a supercell of 96 atoms whose images lie 10.1 Å apart. There, at one mean-value k-point, away from Γ, VASP relaxed eleven defect structures with PBEsol, and then, with r²SCAN, the best at each charge that the defect held. A relaxation stops, often at its first step in the second functional, once it is predicted to gain under 4 meV more in the first or 8 meV in the second, and that gain is counted. One that runs out of steps may have up to 50 meV left. The size correction (after Kumagai and Oba) uses a static permittivity of 22 to 74 by axis.", "VASP then ran HSE06 on three of the defect's structures and on the perfect cell, with the atoms held. Those are the states that were stable in r²SCAN or might become so, and the hybrid hasn't tested any other charge. The valence-band top is the perfect cell's highest level, moved by r²SCAN's step from its k-point to the true top, and the gap of 4.2 eV is HSE06's by our DFT code. These values leave out spin–orbit coupling, which hardly changes the ground state's gap.", "Only its likeliest places were calculated, so a lower one may have been missed. Only the nearest neighbours are listed, so longer bonds may be left out.", "A shallow level's depth isn't the hybrid's own, since the model takes its mass and permittivity from the study in r²SCAN. In such a compound of Ta, HSE06's gap may be too wide as well as too narrow, and the levels' depths err with it.", "The remaining notes are on the crystal's structure and ground state.", "A real form can lie above another if it is made at high pressure or temperature. DFT can also misrank two forms, as r²SCAN puts rutile above anatase, and hcp Co above bcc.", "In a wide-gap oxide of Ti, V, Nb, Ta, Mo or W, the gap in r²SCAN is typically 0 to 15% below the measured edge of absorption, by our tests."], "caution": "The crystal's structure or ground state is in some doubt; see the notes after the results.", "values": {"host_band_gap_eV": 4.23, "stable_charges": [1, 0], "transition_levels": [{"charges": "+1/0", "above_valence_band_eV": 4.22, "below_conduction_band_eV": 0.01, "kind": "shallow donor"}]}, "structure": {"cell": {"a": 7.244, "b": 10.411, "c": 7.024}, "sites": [["Na", "4a", 0, 0, 0.25], ["Ta", "4b", 0.5, 0, 0.25], ["Ta", "8j", 0.2395, 0.2628, 0], ["O", "8j", 0.0112, 0.8272, 0], ["O", "8j", 0.115, 0.4298, 0], ["O", "16k", 0.1947, 0.358, 0.2968]], "relaxed_in": "r²SCAN", "starting_structure": "a measured one from the Crystallography Open Database"}, "ground_state": {"method": "r²SCAN", "program": "our DFT code", "energy_above_hull_meV_per_atom": 8, "magnetic_order": "none"}, "notes_on_the_results": {"notes": ["As the Fermi level rises through the gap, the defect's charge goes from +1 to 0. (+1/0) is shallow: no deeper state of its electron was found, and a hydrogen-like model with a calculated band mass of 1.1 free-electron masses binds it by roughly 0.011 eV. No negative state was found to be stable in the gap (though the crossing (+1/−1) lies only 0.01 eV inside the conduction band).", "Counting from the valence-band top, the study from r²SCAN's energies, in the same gap, has (+1/−1) at 4.13 eV.", "At a charge of +1, it has 1 O at 0.99 Å.", "The remaining notes are on the crystal's structure and ground state.", "The crystal lies 8 meV per atom above another structure of this formula, one built by analogy with a form of LiTa₃O₈, in space group C2/c."]}, "run_times": {"this_property": ["Our DFT code, r²SCAN single point (24 atoms, 48 k-points): 17 s on 4 vCPUs (Intel Xeon Platinum 8488C).", "Our DFT code, HSE06 single point with band energies (24 atoms, 3×3×3 k-mesh, bands at 3 k-points): 69 s on 16 vCPUs (Intel Xeon).", "Our DFT code, r²SCAN single point with band energies (24 atoms, 4×4×4 k-mesh, bands at 4 k-points): 18 s on 4 vCPUs (Intel Xeon).", "Our DFT code, r²SCAN DFPT Γ-point phonons, permittivity and Born charges with their ground state (24 atoms, 48 k-points, further k-points of its own for the field's response): 2.7 min on 4 vCPUs (Intel Xeon 6975P-C).", "pydefect, finite-size charge corrections, 16 runs: 2 to 3 s each on 4 vCPUs (AMD EPYC), summing to 41 s.", "Its runs, timed or not, include those on the perfect crystal, and the semilocal search for the defect's structures."]}}